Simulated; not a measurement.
{"formula": "Ti2Ni2Sb", "space_group": "P4/mbm", "property": "orbital make-up of the electronic states", "method": {"name": "r²SCAN, with Löwdin's projections of the states", "program": "our DFT code", "known_error": "In our tests on 61 crystals, our DFT code and VASP agreed within 0.05 eV on a centre and 1 point on a share nine times in ten, but another choice of orbitals often changes a share by 10 to 60% of itself, and typically moves a centre by 0.1 eV, or by 0.3 for an early metal's d and 0.7 for a metal's p."}, "notes": ["Our DFT code projects the states on free atoms' orbitals, made orthogonal by Löwdin's method, and our own script averages over energy, so counts and shares are approximate.", "A shell's centre is the mean energy of the middle 80% of its filled states, over all its element's atoms, and its marks are the means around their 10% and 90% points. Its count includes its share of the bonds, so a formally empty shell has one too.", "Energies are from the Fermi level, and states are counted down to −12 eV, or −17 for Ti 3d, Sb 5s and Sb 5p. A shell may have gaps between its marks, so its centre is a mean and needn't be a level. Weight in a distant band can pull a mark far out, and the centre too.", "Densities of states are of both spins, and are converged to about 5%, except beside narrow peaks and in dips. Those at the Fermi level are averaged over about 0.1 eV, so beside a steep edge they take in its tail.", "The rest of the states lies in shells that aren't named, such as most elements' outer s, or in no orbital, as between the atoms. Most metals' empty p shells aren't projected on, so their neighbours' counts and shares take in part of that weight.", "These states are calculated without spin–orbit coupling, which would split Sb 5p."], "values": {"filled_shells": {"Ti 3d": {"electrons_per_atom": 3.0, "centre_eV": -2.2, "lower_mark_eV": -4.8, "upper_mark_eV": -0.4}, "Ni 3d": {"electrons_per_atom": 8.9, "centre_eV": -2.46, "lower_mark_eV": -3.7, "upper_mark_eV": -1.2}, "Sb 5s": {"electrons_per_atom": 1.6, "centre_eV": -10.83, "lower_mark_eV": -12.0, "upper_mark_eV": -5.9}, "Sb 5p": {"electrons_per_atom": 3.7, "centre_eV": -4.57, "lower_mark_eV": -6.6, "upper_mark_eV": -1.2}}, "states_at_the_fermi_level_per_eV_per_atom": 0.46, "mean_states_per_eV_per_atom_in_ranges_from_the_fermi_level": {"−1.5 to 0 eV": 0.83, "−0.3 to 0 eV": 0.51, "0 to 0.3 eV": 0.7, "0 to 1.5 eV": 1.14}, "shares_at_the_fermi_level_percent": {"Ti 3d": 65, "Ni 3d": 17, "Sb 5p": 5, "Sb 5s": 1, "the rest": 12}, "states_at_the_fermi_level_per_eV_per_atom_of_its_element": {"Ti 3d": 0.75, "Ni 3d": 0.2, "Sb 5s": 0.024, "Sb 5p": 0.11}}, "structure": {"cell": {"a": 6.604, "c": 3.411}, "sites": [["Ti", "4g", 0.1649, 0.6649, 0], ["Ni", "4h", 0.3731, 0.8731, 0.5], ["Sb", "2b", 0, 0, 0.5]], "relaxed_in": "r²SCAN", "starting_structure": "a calculated one from the Alexandria database"}, "ground_state": {"method": "r²SCAN", "program": "our DFT code", "energy_above_hull_meV_per_atom": 102, "magnetic_order": "none"}, "notes_on_the_results": {"notes": ["Within 1.5 eV of the Fermi level the density of states, per eV and atom and averaged over about 0.1 eV, is highest (1.65) at +1.25 eV. Within 1.5 eV of the Fermi level it is lowest (0.46) at −0.05 eV."]}, "run_times": {"this_property": ["Our DFT code, r²SCAN single point with density of states (10 atoms, 360 k-points, 1,900-point k-mesh for the density of states): 36 s on 16 vCPUs (Intel Xeon)."]}}